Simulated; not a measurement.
{"formula": "TaCrPt2", "space_group": "P4/mmm", "property": "magnetic ground state among collinear orders", "method": {"name": "r²SCAN", "program": "dft", "known_error": "On metals of V to Ni other than oxides and halides in our tests, it told rightly whether a magnet has a net moment or is an antiferromagnet in 82 of 96, made strong magnets' net moments 14% too large on average, and gave moments to 13 of 22 that have no magnetic order. Its competing phases and elements may have used any of our builds. Put on one zero, their energies agreed within 0.13 meV per atom in nine of ten, but about one magnetic run in fifty ended in another state."}, "notes": ["The moments are spins alone, and a site's is that within a sphere whose radius is about 0.4 of its atom's shortest bond.", "The values with spin–orbit coupling rest on a further run, with no atom moved and the spins started along c. All the others leave it out.", "Moments that are too large can reverse the polarisation's sign, as they do in iron.", "r²SCAN puts the magnetic metals Cr, Fe and Co too low in energy beside many of their compounds, so one that has been made can seem unstable, most of all where that element is among its competing phases.", "In our tests r²SCAN made most magnetic metals' net moments too large, a few by over half. A weak moment can be several times too large, and even a large one may not be real."], "caution": "Some of these results are doubtful; see the notes after them.", "values": {"magnetic_order": "ferromagnetic", "kind_of_order_is_decided_in_this_method": true, "net_moment_μB_per_formula_unit": 2.3, "magnetisation_T": 0.44, "site_moments_μB": {"Ta": -0.4, "Cr": 2.65, "Pt": 0.06}, "spin_polarisation_at_fermi_level_percent": -26, "with_spin_orbit": {"sizes_of_spin_moments_μB": {"Ta": 0.38, "Cr": 2.63}, "net_spin_moment_μB_per_formula_unit": 2.3}, "without_it_on_the_same_k_points": {"sizes_of_spin_moments_μB": {"Ta": 0.4, "Cr": 2.65}, "net_spin_moment_μB_per_formula_unit": 2.31}, "list_of_orders": [{"order": "parallel spins", "energy_meV_per_magnetic_atom": 0}, {"order": "spins opposed in none of the Cr–Cr pairs at 3.91 Å and half at 3.96 Å", "energy_meV_per_magnetic_atom": 56}, {"order": "spins opposed in all of the Cr–Cr pairs at 3.91 Å and none at 3.96 Å", "energy_meV_per_magnetic_atom": 88}, {"order": "spins opposed in none of the Cr–Cr pairs at 3.91 Å and all at 3.96 Å", "energy_meV_per_magnetic_atom": 130}]}, "structure": {"cell": {"a": 3.912, "c": 3.957}, "sites": [["Ta", "1a", 0, 0, 0], ["Cr", "1c", 0.5, 0.5, 0], ["Pt", "2e", 0, 0.5, 0.5]], "relaxed_in": "r²SCAN", "starting_structure": "a calculated one from the Alexandria database"}, "ground_state": {"method": "r²SCAN", "program": "dft", "energy_above_hull_meV_per_atom": 89}, "notes_on_the_results": {"notes": ["By their coarse meshes of k-points, the list's energies can be several meV off.", "The polarisation is averaged over about 0.1 eV, and is negative since it favours the minority spin.", "The opposed moments on Ta are too small to count in the order's name, and over 0.5 μB they would make it ferrimagnetic.", "This is the lowest state found from nine collinear starts. The list's distances and energies, per Cr, are from rougher runs with fewer k-points, on the structure relaxed from parallel spins. With the two compared states relaxed and with the full k-points, the best other state of short period (spins opposed in all of the pairs at 3.91 Å and none at 3.96 Å) lies 88 meV per Cr higher. An order that turns over less often, as with two layers up and two down, or unevenly, as with one spin in four, lies closer to parallel spins, at +48 meV per Cr with the full k-points, but isn't counted as the best other state. The list leaves out further states, from +145 up."]}}